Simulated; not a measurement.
{"formula": "MnAuAl2", "space_group": "P4/mmm", "property": "Mössbauer parameters", "of": {"nucleus": "197Au"}, "method": {"name": "r²SCAN", "program": "dft", "known_error": "Those of linear gold(I) were 11 to 38% too small, and those of square-planar gold(III) up to 1.9 mm/s off, most of all where the measured one is near zero. These runs use the DFT code's usual PAW data, as the ground state did."}, "notes": ["The hyperfine field rests on the calculated magnetic order, leaves out its orbital and dipolar parts, which can be as large, and isn't given as a value. It has hardly been tested at this nucleus, and may be several times off.", "Spin–orbit coupling is left out, which can move the gradients at and beside Au. In our tests it moved some heavy elements' by next to nothing, and Bi's in Bi₂Se₃ by over half.", "The gradients are those of the magnetic state, whose order, uneven filling of the orbitals or slight distortion can give a site a gradient or an asymmetry that the structure's symmetry forbids.", "The line was fitted to shifts from −1.47 to +2.45 mm/s, so one outside that range may be further off.", "The remaining notes are on the crystal's structure and ground state.", "r²SCAN can give a metal moments that are too large, or that the real one lacks, and can choose the wrong order."], "structure": {"cell": {"a": 4.01, "c": 3.718}, "sites": [["Mn", "1a", 0, 0, 0], ["Au", "1c", 0.5, 0.5, 0], ["Al", "2e", 0, 0.5, 0.5]], "relaxed_in": "r²SCAN", "starting_structure": "a calculated one from the Alexandria database"}, "values": {"sites": {"Au": {"isomer_shift_mm_per_s": null, "quadrupole_splitting_mm_per_s": 1.39, "Vzz_1e21_V_per_m2": 13.1, "asymmetry": 0, "Vzz_axis": "along c", "contact_hyperfine_field_T": null}}}, "ground_state": {"method": "r²SCAN", "program": "dft", "energy_above_hull_meV_per_atom": 68, "magnetic_order": "ferromagnetic"}, "notes_on_the_results": {"notes": ["The parameters are for atoms at rest. Velocities are for the γ ray of 77.3 keV. The splitting has the sign of eQVzz, for the ground level's tabulated quadrupole moment Q of +547 mb (Stone, IAEA, INDC(NDS)-0833, 2021).", "At Au the isomer shift comes out as +3.89 mm/s.", "At Au the calculation gives a contact hyperfine field of −139.5 T, counted as positive along the crystal's net spin moment.", "By Löwdin's projections in the DFT code, Au's d orbitals hold 9.54 electrons, and dxy + dx²−y² − (dxz + dyz)/2 − dz² is −0.01, with z along the axis of Vzz. These counts move charge from anions to cations, so they compare only between sites with like neighbours, and to about 0.03 electron. A positive imbalance makes Vzz more positive, but uneven p orbitals, which aren't counted, often outweigh it.", "The isomer shift is against a source in Pt, from the density at the nucleus by a straight line that is fitted to the measured shifts of 12 sites. It misses those by nearly a fifth of their range, so the shift isn't given as a value."]}, "run_times": {"this_property": ["r²SCAN single point with electric field gradients (4 atoms, 16,464 k-points, spin-polarised): 2.2 min on 4 vCPUs (Intel Xeon).", "r²SCAN single point with electric field gradients on a coarser k-mesh as a check (4 atoms, 6,400 k-points, spin-polarised): 45 s on 4 vCPUs (Intel Xeon).", "r²SCAN single point (4 atoms, 3,456 k-points, spin-polarised): 50 s on 4 vCPUs (AMD EPYC).", "Together these used 15 vCPU-minutes."]}}